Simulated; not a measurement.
{"formula": "NaAuTe2", "space_group": "P2_1/c", "property": "electric field gradients and quadrupole couplings", "method": {"name": "r²SCAN+rVV10", "program": "dft", "known_error": "These runs use's own PAW data, which differ from the ground state's."}, "notes": ["The gradients are for atoms at rest. Vzz is the tensor's principal value of largest size. A coupling is the size of eQVzz/h, for the isotope's tabulated quadrupole moment Q (Stone, IAEA, INDC(NDS)-0833, 2021). A site's number counts its element's sites in the structure's order.", "Spin–orbit coupling is left out, which can move the gradients at and beside Au and Te. In our tests it moved some heavy elements' by next to nothing, and Bi's in Bi₂Se₃ by over half.", "The remaining notes are on the crystal's structure and ground state.", "Without spin–orbit coupling, a narrow gap in r²SCAN+rVV10 of a compound of Sb, Te, Hg or Tl can be too wide as well as too narrow.", "With spin–orbit coupling a gap in r²SCAN+rVV10 is usually too narrow, so it needn't be nearer the real one than the gap without."], "structure": {"cell": {"a": 7.564, "b": 8.886, "c": 7.191, "beta": 106}, "sites": [["Na", "4e", 0.2288, 0.1316, 0.0165], ["Au", "4e", 0.2775, 0.6305, 0.9878], ["Te", "4e", 0.0808, 0.662, 0.2472], ["Te", "4e", 0.4812, 0.0808, 0.7111]], "relaxed_in": "r²SCAN+rVV10", "starting_structure": "a guess, made by putting other elements into another crystal's structure, and relaxing or resizing it with learned potentials"}, "values": {"sites": {"Na": {"Vzz_1e21_V_per_m2": 0.94, "asymmetry": 0.55, "isotope": "23Na", "quadrupole_coupling_size_MHz": 2.35, "highest_NQR_line_MHz": 1.24}, "Au": {"Vzz_1e21_V_per_m2": 25.5, "asymmetry": 0.17, "Vzz_axis": "at 88° to its shortest bond (to Te)", "isotope": "197Au", "quadrupole_coupling_size_MHz": 338, "highest_NQR_line_MHz": 170}, "Te1": {"Vzz_1e21_V_per_m2": -47.1, "asymmetry": 0.51}, "Te2": {"Vzz_1e21_V_per_m2": -59.0, "asymmetry": 0.11}}}, "ground_state": {"method": "r²SCAN+rVV10", "program": "dft", "energy_above_hull_meV_per_atom": 0, "magnetic_order": "none"}, "notes_on_the_results": {"notes": ["By Löwdin's projections in the DFT code, Au's d orbitals hold 9.57 electrons, and dxy + dx²−y² − (dxz + dyz)/2 − dz² is −0.29, with z along the axis of Vzz. These counts move charge from anions to cations, so they compare only between sites with like neighbours, and to about 0.03 electron. A positive imbalance makes Vzz more positive, but uneven p orbitals, which aren't counted, often outweigh it.", "The gradient at Au is less sure than the known error says. Those of linear gold(I) were 11 to 38% too small, and those of square-planar gold(III) up to 1.9 mm/s off, most of all where the measured one is near zero."]}, "run_times": {"this_property": ["r²SCAN+rVV10 single point with electric field gradients (16 atoms, 90 k-points): 60 s on 4 vCPUs (Intel Xeon).", "r²SCAN+rVV10 single point (16 atoms, 90 k-points): 38 s on 16 vCPUs (Intel Xeon).", "Together these used 14 vCPU-minutes."]}}